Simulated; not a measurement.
{"formula": "Pt4B", "space_group": "I4_1/amd", "property": "relaxed structure and formation energy", "method": {"name": "r²SCAN", "program": "our DFT code", "known_error": "On alloys and other crystals with few anions or none in our tests, it missed measured formation enthalpies by 0.05 eV per atom and volumes by 1.5% on average. Its competing phases and elements may have used any of our builds. Put on one zero, their energies agreed within 0.13 meV per atom in nine of ten, but about one magnetic run in fifty ended in another state."}, "notes": ["A learned potential took the relaxation's first steps, and DFT finished it. No distortion of lower symmetry was looked for, except any that an order of spins or orbitals brings, so the crystal may be unstable against one.", "The values with spin–orbit coupling rest on a further run, with no atom moved. All the others leave it out. In our tests on six compounds, our DFT code and VASP differed by 0.01 eV per atom on average in the coupling's effect on the formation energy.", "The hull is built from a list of measured and predicted phases of these elements, in the same method. Most of those were relaxed by a learned potential and then loosely by DFT, which in a few left the potential's cell as it was.", "In our tests the cohesive energies of 22 transition metals missed by 0.4 eV per atom on average, and a compound carries its elements' errors in proportion.", "The states at the Fermi level are averaged over about 0.1 eV.", "The formation energy is relative to fcc Pt and α-rhombohedral B."], "structure": {"origin_choice": 2, "cell": {"a": 7.164, "c": 5.54}, "sites": [["Pt", "16h", 0, 0.0171, 0.2477], ["B", "4a", 0, 0.75, 0.125]], "relaxed_in": "r²SCAN", "before_relaxation": {"source": "a calculated one from the Alexandria database", "space_group": "I4_1/amd", "origin_choice": 2, "cell": {"a": 7.199, "c": 5.61}, "sites": [["Pt", "16h", 0, 0.0197, 0.245], ["B", "4a", 0, 0.75, 0.125]]}}, "values": {"formation_energy_eV_per_atom": -0.097, "energy_above_hull_meV_per_atom": 93, "cohesive_energy_eV_per_atom": 5.88, "band_gap_eV": 0.0, "states_at_fermi_level_per_eV_per_atom": 0.47, "unenhanced_sommerfeld_coefficient_mJ_per_K2_per_mol_of_atoms": 1.11, "density_g_per_cm3": 18.48, "volume_Å3_per_atom": 14.22, "magnetic_order": "none", "formation_energy_with_spin_orbit_eV_per_atom": -0.066, "band_gap_with_spin_orbit_eV": 0.0, "states_at_fermi_level_with_spin_orbit_per_eV_per_atom": 0.49, "dimensions_of_bonding": 3, "is_polar": false, "nearest_neighbours_Å": {"Pt–B": 2.03}, "neighbours": {"Pt": "1 B at 2.03 Å and 8 Pt at 2.75 to 2.89 Å [1 more B at 2.65 Å]", "B": "4 Pt at 2.03 Å"}, "lowest_mixture_of_other_formulas": [{"formula": "Pt3B", "space_group": "P222_1", "share_of_atoms": 0.8, "formation_energy_eV_per_atom": -0.238, "structure_is_by_analogy": true}, {"formula": "Pt", "share_of_atoms": 0.2}], "energy_above_that_mixture_meV_per_atom": 93}, "notes_on_the_results": {"notes": ["Another structure of this formula, one from our own calculations in space group Pmma, lies 77 meV per atom below the crystal. That structure has a formation energy of −0.174 eV per atom and 14.5 Å³ per atom, and is listed with 10 atoms in its primitive cell. On its own mesh of k-points, that structure's gap is zero in r²SCAN.", "No lower state came from starting with parallel spins."]}, "run_times": {"relaxation_and_ground_state": ["The learned potential PET-MAD, first guess at the structure, which DFT may not use (10 atoms): 10 s on 4 vCPUs (Intel Xeon).", "Our DFT code, r²SCAN single point, 5 runs (10 atoms): from 5 s (256 k-points, light settings) to 9 s (256 k-points, spin-polarised, light settings) on 4 vCPUs (AMD EPYC), summing to 38 s.", "Our DFT code, r²SCAN relaxation (10 atoms, 256 k-points, 6 steps): 11 s on 4 vCPUs (AMD EPYC).", "Our DFT code, r²SCAN single point with band energies (10 atoms, 7×7×7 k-mesh, bands at 150 k-points): 5 s on 16 vCPUs (AMD EPYC).", "Our DFT code, r²SCAN single point with density of states (10 atoms, 6×6×6 k-mesh, 12×12×12 k-mesh for the density of states): 11 s on 16 vCPUs (Intel Xeon).", "Our DFT code, r²SCAN+SOC single point with density of states (10 atoms, 6×6×6 k-mesh, 12×12×12 k-mesh for the density of states): 14 s on 16 vCPUs (AMD EPYC).", "Together these used 12 vCPU-minutes."]}}